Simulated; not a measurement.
{"formula": "Fr2CuO2", "space_group": "I4/mmm", "property": "magnetic ground state among collinear orders", "method": {"name": "r²SCAN+rVV10", "program": "dft", "known_error": "On oxides and halides that come out as metals without a U in our tests, it told rightly whether a magnet has a net moment or is an antiferromagnet in 25 of 44, and gave moments to 32 of 38 that have no magnetic order."}, "notes": ["The moments are spins alone, and a site's is that within a sphere whose radius is about 0.4 of its atom's shortest bond.", "The values with spin–orbit coupling rest on a further run, with no atom moved and the spins started along c. All the others leave it out.", "Nearly all the compounds of Fr from which the hull is built are copies of like elements' compounds, so a missing competing phase is likelier than usual.", "r²SCAN binds monovalent Cu in oxides too weakly against divalent Cu and the metal, by about 0.1 eV for each Cu atom in our test against measurement. So it makes Cu₂O unstable against CuO and Cu, though the real one is stable.", "Without a U, r²SCAN+rVV10 can turn an insulating oxide or halide with moments into a metal.", "r²SCAN+rVV10 can give a metal moments that are too large, or that the real one lacks, and can choose the wrong order."], "caution": "Some of these results are doubtful; see the notes after them.", "structure": {"cell": {"a": 4.38, "c": 13.868}, "sites": [["Fr", "4e", 0, 0, 0.3473], ["Cu", "2a", 0, 0, 0], ["O", "4e", 0, 0, 0.1239]], "relaxed_in": "r²SCAN+rVV10", "starting_structure": "a guess, made by putting other elements into another crystal's structure, with its cell estimated from like compounds, by learned potentials and a fit to DFT's volumes"}, "values": {"magnetic_order": "ferromagnetic", "kind_of_order_is_decided_in_this_method": false, "net_moment_μB_per_formula_unit": 1.0, "magnetisation_T": 0.088, "site_moments_μB": {"Cu": 0.38, "O": 0.29}, "spin_polarisation_at_fermi_level_percent": -100, "whole_band_gap_of_the_insulating_spin_eV": 2.76, "with_spin_orbit": {"sizes_of_spin_moments_μB": {"Cu": 0.37, "O": 0.28}, "net_spin_moment_μB_per_formula_unit": 0.99}, "without_it_on_the_same_k_points": {"sizes_of_spin_moments_μB": {"Cu": 0.38, "O": 0.28}, "net_spin_moment_μB_per_formula_unit": 1.0}, "list_of_orders": [{"order": "parallel spins", "energy_meV_per_magnetic_atom": 0}, {"order": "spins opposed in none of the Cu–Cu pairs at 4.38 Å and all at 7.59 Å", "energy_meV_per_magnetic_atom": 1.3}, {"order": "spins opposed in all of the Cu–Cu pairs at 4.38 Å and half at 7.59 Å", "energy_meV_per_magnetic_atom": 3.5}, {"order": "spins opposed in 1/4 of the Cu–Cu pairs at 4.38 Å and 1/4 at 7.59 Å", "energy_meV_per_magnetic_atom": 23}]}, "ground_state": {"method": "r²SCAN+rVV10", "program": "dft", "energy_above_hull_meV_per_atom": 51}, "notes_on_the_results": {"notes": ["By their coarse meshes of k-points, the list's energies can be several meV off.", "The polarisation is averaged over about 0.1 eV, and is negative since it favours the minority spin.", "The magnetic order is undecided, since the lowest states are too close to rank with confidence. One of them has opposed spins and no net moment, and the values are for another.", "This is the lowest state found from ten collinear starts. The list's distances and energies, per Cu, are from rougher runs with fewer k-points, on the structure relaxed from parallel spins. With the full k-points, and relaxed only where that promised a gain, the best other state lies 1.2 meV per Cu higher. The list leaves out further states, from +79 up.", "It is a half-metal, with its gap in the majority spin."]}}